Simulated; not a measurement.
{"formula": "C12H10N2O4S", "space_group": "P-1", "property": "electric field gradients and quadrupole couplings", "method": {"name": "r²SCAN+rVV10", "program": "dft", "known_error": "In our tests on 74 crystals, 83 quadrupole couplings of various elements lay typically 10% from the measured ones, and within 25% four times in five, though small ones can be far off."}, "notes": ["The gradients are for atoms at rest. Vzz is the tensor's principal value of largest size. A coupling is the size of eQVzz/h, for the isotope's tabulated quadrupole moment Q (Stone, IAEA, INDC(NDS)-0833, 2021). A site's number counts its element's sites in the structure's order.", "Our tests had no ²H, and no ¹⁴N in a molecule. Where water or a CH₃, NH₃ or NH₄ group turns, a measured coupling is an average, and can be far smaller.", "The remaining notes are on the crystal's structure and ground state.", "In a crystal of molecules, the gap in r²SCAN+rVV10 was typically 35 to 45% narrower than by G₀W₀ in our tests."], "caution": "Some of these results are doubtful; see the notes after them.", "structure": {"cell": {"a": 8.011, "b": 8.363, "c": 9.365, "alpha": 85.8, "beta": 68.79, "gamma": 76.26}, "sites": [["C", "2i", 0.0072, 0.3998, 0.2231], ["C", "2i", 0.0495, 0.5461, 0.1601], ["C", "2i", 0.1691, 0.1392, 0.537], ["C", "2i", 0.1245, 0.2515, 0.1562], ["C", "2i", 0.2271, 0.0321, 0.6392], ["C", "2i", 0.2431, 0.2767, 0.4857], ["C", "2i", 0.2064, 0.5451, 0.0306], ["C", "2i", 0.2819, 0.249, 0.0293], ["C", "2i", 0.327, 0.3953, 0.9619], ["C", "2i", 0.3583, 0.0617, 0.6923], ["C", "2i", 0.3747, 0.3072, 0.5369], ["C", "2i", 0.4306, 0.1994, 0.6402], ["H", "2i", -0.0365, 0.664, 0.2081], ["H", "2i", 0.1136, 0.5995, 0.6753], ["H", "2i", 0.065, 0.1171, 0.4975], ["H", "2i", 0.0971, 0.1344, 0.2034], ["H", "2i", 0.172, 0.9239, 0.6783], ["H", "2i", 0.1976, 0.361, 0.4068], ["H", "2i", 0.3729, 0.1323, 0.9833], ["H", "2i", 0.4048, 0.977, 0.7703], ["H", "2i", 0.4327, 0.4136, 0.497], ["H", "2i", 0.5029, 0.491, 0.2072], ["O", "2i", 0.12, 0.8279, 0.0258], ["O", "2i", 0.2767, 0.6841, 0.4138], ["O", "2i", 0.3395, 0.9008, 0.2169], ["O", "2i", 0.3798, 0.7099, 0.8582], ["N", "2i", 0.2361, 0.7041, 0.9692], ["N", "2i", 0.4831, 0.3942, 0.8334], ["S", "2i", 0.4046, 0.7587, 0.2936]], "relaxed_in": "r²SCAN+rVV10", "starting_structure": "a measured one from the Crystallography Open Database"}, "values": {"sites": {"C1": {"Vzz_1e21_V_per_m2": 2.64, "asymmetry": 0.04}, "C2": {"Vzz_1e21_V_per_m2": 3.45, "asymmetry": 0.37}, "C3": {"Vzz_1e21_V_per_m2": 3.45, "asymmetry": 0.05}, "C4": {"Vzz_1e21_V_per_m2": 3.9, "asymmetry": 0.04}, "C5": {"Vzz_1e21_V_per_m2": 3.02, "asymmetry": 0.08}, "C6": {"Vzz_1e21_V_per_m2": 3.08, "asymmetry": 0.05}, "C7": {"Vzz_1e21_V_per_m2": 2.83, "asymmetry": 0.58}, "C8": {"Vzz_1e21_V_per_m2": 2.3, "asymmetry": 0.54}, "C9": {"Vzz_1e21_V_per_m2": -2.8, "asymmetry": 0.38}, "C10": {"Vzz_1e21_V_per_m2": 3.44, "asymmetry": 0.29}, "C11": {"Vzz_1e21_V_per_m2": 2.89, "asymmetry": 0.22}, "C12": {"Vzz_1e21_V_per_m2": -2.26, "asymmetry": 0.18}, "H1": {"Vzz_1e21_V_per_m2": 2.85, "asymmetry": 0.04, "isotope": "2H", "quadrupole_coupling_size_MHz": 0.197, "highest_NQR_line_MHz": 0.15}, "H2": {"Vzz_1e21_V_per_m2": 2.83, "asymmetry": 0.07, "isotope": "2H", "quadrupole_coupling_size_MHz": 0.196, "highest_NQR_line_MHz": 0.15}, "H3": {"Vzz_1e21_V_per_m2": 2.9, "asymmetry": 0.06, "isotope": "2H", "quadrupole_coupling_size_MHz": 0.2, "highest_NQR_line_MHz": 0.153}, "H4": {"Vzz_1e21_V_per_m2": 2.85, "asymmetry": 0.05, "isotope": "2H", "quadrupole_coupling_size_MHz": 0.197, "highest_NQR_line_MHz": 0.15}, "H5": {"Vzz_1e21_V_per_m2": 2.92, "asymmetry": 0.06, "isotope": "2H", "quadrupole_coupling_size_MHz": 0.202, "highest_NQR_line_MHz": 0.154}, "H6": {"Vzz_1e21_V_per_m2": 2.86, "asymmetry": 0.06, "isotope": "2H", "quadrupole_coupling_size_MHz": 0.198, "highest_NQR_line_MHz": 0.151}, "H7": {"Vzz_1e21_V_per_m2": 2.87, "asymmetry": 0.08, "isotope": "2H", "quadrupole_coupling_size_MHz": 0.198, "highest_NQR_line_MHz": 0.153}, "H8": {"Vzz_1e21_V_per_m2": 2.81, "asymmetry": 0.05, "isotope": "2H", "quadrupole_coupling_size_MHz": 0.194, "highest_NQR_line_MHz": 0.148}, "H9": {"Vzz_1e21_V_per_m2": 2.94, "asymmetry": 0.07, "isotope": "2H", "quadrupole_coupling_size_MHz": 0.203, "highest_NQR_line_MHz": 0.156}, "H10": {"Vzz_1e21_V_per_m2": 3.09, "asymmetry": 0.17, "isotope": "2H", "quadrupole_coupling_size_MHz": 0.214, "highest_NQR_line_MHz": 0.169}, "O1": {"Vzz_1e21_V_per_m2": -22.3, "asymmetry": 0.62, "isotope": "17O", "quadrupole_coupling_size_MHz": 13.8, "highest_NQR_line_MHz": 3.89}, "O2": {"Vzz_1e21_V_per_m2": 11.9, "asymmetry": 0.1, "isotope": "17O", "quadrupole_coupling_size_MHz": 7.38, "highest_NQR_line_MHz": 2.21}, "O3": {"Vzz_1e21_V_per_m2": 11.3, "asymmetry": 0.22, "isotope": "17O", "quadrupole_coupling_size_MHz": 7.0, "highest_NQR_line_MHz": 2.08}, "O4": {"Vzz_1e21_V_per_m2": -20.7, "asymmetry": 0.9, "isotope": "17O", "quadrupole_coupling_size_MHz": 12.8, "highest_NQR_line_MHz": 3.44}, "N1": {"Vzz_1e21_V_per_m2": -2.08, "asymmetry": 0.37, "Vzz_axis": "at 55° to its shortest bond (to O)", "isotope": "14N", "quadrupole_coupling_size_MHz": 1.03, "highest_NQR_line_MHz": 0.868}, "N2": {"Vzz_1e21_V_per_m2": -8.55, "asymmetry": 0.51, "Vzz_axis": "at 78° to the line to its nearest atom, an H", "isotope": "14N", "quadrupole_coupling_size_MHz": 4.22, "highest_NQR_line_MHz": 3.7}, "S": {"Vzz_1e21_V_per_m2": 6.31, "asymmetry": 0.09, "isotope": "33S", "quadrupole_coupling_size_MHz": 10.6, "highest_NQR_line_MHz": 5.3}}}, "ground_state": {"method": "r²SCAN+rVV10", "program": "dft", "energy_above_hull_meV_per_atom": 361, "magnetic_order": "none"}, "notes_on_the_results": {"notes": ["By Löwdin's projections, N1's p orbital along the axis of Vzz holds 1.12 electrons, and the two across it 1.07 each on average; N2's p orbital along the axis of Vzz holds 1.69 electrons, and the two across it 1.26 each on average. These counts move charge from anions to cations, so they compare only between sites with like neighbours, and to about 0.03 electron. In our tests such counts followed large changes of a gradient, but not always those of about 10%.", "Where the asymmetry is near 1, Vzz's sign and axis say little.", "The remaining notes are on the crystal's structure and ground state.", "Its volume ends 8% smaller and its cell's c ends 6% shorter than in the measured structure from which it began. The calculation leaves out thermal and zero-point expansion."]}, "run_times": {"this_property": ["r²SCAN+rVV10 single point with electric field gradients (58 atoms, 80 k-points): 35 s on 16 vCPUs (Intel Xeon).", "r²SCAN+rVV10 single point (58 atoms, 80 k-points): 40 s on 16 vCPUs (AMD EPYC).", "Together these used 20 vCPU-minutes."]}}